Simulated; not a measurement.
{"formula": "La2MgPt2Al3", "space_group": "Cm", "property": "electric field gradients and quadrupole couplings", "method": {"name": "r²SCAN", "program": "dft", "known_error": "These runs use's own PAW data, which differ from the ground state's."}, "notes": ["The gradients are for atoms at rest. Vzz is the tensor's principal value of largest size. A coupling is the size of eQVzz/h, for the isotope's tabulated quadrupole moment Q (Stone, IAEA, INDC(NDS)-0833, 2021). A site's number counts its element's sites in the structure's order.", "Spin–orbit coupling is left out, which can move the gradients at and beside Pt. In our tests it moved some heavy elements' by next to nothing, and Bi's in Bi₂Se₃ by over half."], "caution": "Some of these results are doubtful; see the notes after them.", "structure": {"cell": {"a": 11.113, "b": 4.284, "c": 7.328, "beta": 89.78}, "sites": [["La", "2a", 0, 0, 0], ["La", "2a", 0.1158, 0, 0.5126], ["Mg", "2a", 0.3957, 0, 0.3154], ["Pt", "2a", 0.2719, 0, 0.0044], ["Pt", "2a", 0.8337, 0, 0.5207], ["Al", "2a", 0.3869, 0, 0.7058], ["Al", "2a", 0.7226, 0, 0.2027], ["Al", "2a", 0.7237, 0, 0.8241]], "relaxed_in": "r²SCAN", "starting_structure": "a calculated one from the Open Quantum Materials Database"}, "values": {"sites": {"La1": {"Vzz_1e21_V_per_m2": 18.4, "asymmetry": 0.86, "isotope": "139La", "quadrupole_coupling_size_MHz": 91.7, "highest_NQR_line_MHz": 18.1}, "La2": {"Vzz_1e21_V_per_m2": 14.2, "asymmetry": 0.64, "isotope": "139La", "quadrupole_coupling_size_MHz": 70.9, "highest_NQR_line_MHz": 14.5}, "Mg": {"Vzz_1e21_V_per_m2": 1.53, "asymmetry": 0.49, "isotope": "25Mg", "quadrupole_coupling_size_MHz": 7.36, "highest_NQR_line_MHz": 2.12}, "Pt1": {"Vzz_1e21_V_per_m2": -14.6, "asymmetry": 0.65, "Vzz_axis": "along b"}, "Pt2": {"Vzz_1e21_V_per_m2": 7.15, "asymmetry": 0.42, "Vzz_axis": "at 39° to its shortest bond (to Al)"}, "Al1": {"Vzz_1e21_V_per_m2": 2.39, "asymmetry": 0.64, "isotope": "27Al", "quadrupole_coupling_size_MHz": 8.48, "highest_NQR_line_MHz": 2.38}, "Al2": {"Vzz_1e21_V_per_m2": 1.84, "asymmetry": 0.16, "isotope": "27Al", "quadrupole_coupling_size_MHz": 6.51, "highest_NQR_line_MHz": 1.94}, "Al3": {"Vzz_1e21_V_per_m2": 2.49, "asymmetry": 0.09, "isotope": "27Al", "quadrupole_coupling_size_MHz": 8.82, "highest_NQR_line_MHz": 2.64}}}, "ground_state": {"method": "r²SCAN", "program": "dft", "energy_above_hull_meV_per_atom": 26, "magnetic_order": "none"}, "notes_on_the_results": {"notes": ["By Löwdin's projections in the DFT code, Pt1's d orbitals hold 9.02 electrons, and dxy + dx²−y² − (dxz + dyz)/2 − dz² is +0.03, with z along the axis of Vzz; Pt2's d orbitals hold 9.08 electrons, and dxy + dx²−y² − (dxz + dyz)/2 − dz² is 0.00, with z along the axis of Vzz. These counts move charge from anions to cations, so they compare only between sites with like neighbours, and to about 0.03 electron. A positive imbalance makes Vzz more positive, but uneven p orbitals, which aren't counted, often outweigh it.", "The gradient at Pt1 and Pt2 is what is left of large parts that cancel.", "At La1, La2, Mg, Al1, Al2 and Al3, a coarser mesh of k-points may change the gradient by up to a quarter, or by 0.04 × 10²¹ V/m² where it is small.", "We haven't compared a gradient at Pt1 and Pt2 with measurement, so the known error doesn't cover it.", "Where the asymmetry is near 1, Vzz's sign and axis say little."]}, "run_times": {"this_property": ["r²SCAN single point with electric field gradients (8 atoms, 2,240 k-points): 1.7 min on 16 vCPUs (Intel Xeon).", "r²SCAN single point with electric field gradients on a coarser k-mesh as a check (8 atoms, 1,080 k-points): 4.2 min on 4 vCPUs (Intel Xeon).", "r²SCAN single point (8 atoms, 540 k-points): 19 s on 16 vCPUs (AMD EPYC).", "Together these used 50 vCPU-minutes."]}}